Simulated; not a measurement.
{"material": "amorphous Sn₆₅In₂₁Zn₁₄ oxide", "nominal_atomic_percent": {"In": 7.62, "O": 63.7, "Sn": 23.59, "Zn": 5.08}, "how_its_cells_were_made": "The learned potential PET-MAD-S 1.6 cooled 6 melts of about 101 atoms (starting temperature 3300 to 3800 K) at 73 to 84 K/ps, with its pressure corrected to DFT's, to 45% of their starting temperature, and then to 300 K in a few ps. VASP, in r²SCAN+rVV10 without spin, then relaxed each glass's atoms and volume at 0 K. Springs kept the hot anions from pairing. So fast a quench leaves more disorder than a real glass has, and the composition may really crystallise or unmix.", "cell": "Number 1 of 6. One cell's values scatter about the glass's.", "atoms_in_the_cell": {"In": 8, "O": 65, "Sn": 24, "Zn": 5}, "structure": {"method": "A learned potential's quench, last relaxed in r²SCAN+rVV10 by our DFT code.", "cubic_cell_side_angstrom": 10.893, "positions_angstrom": {"In": [[9.65, 1.35, 0.7], [5.67, 3.99, 3.05], [4.07, 8.12, 9.11], [9.71, 7.58, 5.3], [3.08, 2.96, 0.55], [9.09, 8.25, 10.06], [5.36, 8.2, 3.76], [6.28, 5.31, 8.46]], "O": [[4.76, 2.14, 10.22], [0.35, 5.43, 3.45], [1.48, 3.17, 1.85], [3.33, 6.05, 10.04], [9.6, 3.43, 0.21], [9.71, 3.5, 5.23], [5.67, 5.1, 4.93], [10.74, 7.85, 0.6], [0.59, 5.12, 0.24], [1.47, 8.71, 3.13], [7.94, 5.8, 7.1], [5.95, 6.52, 2.47], [8.86, 6.14, 9.73], [9.84, 3.65, 8.38], [10.54, 5.8, 6.19], [10.09, 7.87, 7.73], [7.12, 8.98, 3.07], [5.71, 10.71, 0.51], [9.88, 2.45, 2.64], [2.47, 5.33, 4.92], [7.87, 1.33, 10.37], [3.31, 10.63, 9.9], [8.25, 6.34, 4.38], [5.87, 7.3, 8.47], [4.98, 9.71, 8.01], [7.96, 9.39, 8.59], [1.59, 9.94, 0.8], [7.28, 3.27, 6.79], [1.15, 2.42, 4.68], [4.28, 9.72, 2.81], [8.89, 5.47, 1.76], [4.46, 4.81, 7.46], [3.09, 7.03, 7.36], [9.39, 1.12, 7.64], [7.75, 7.96, 0.69], [6.16, 5.7, 10.62], [7.18, 3.2, 4.19], [8.3, 9.07, 6.03], [10.55, 10.73, 5.66], [5.71, 7.75, 5.8], [6.37, 1.19, 7.71], [1.83, 3.7, 6.87], [0.92, 6.0, 8.58], [7.18, 3.74, 9.42], [3.22, 1.06, 1.83], [2.75, 0.3, 4.84], [3.61, 7.46, 4.41], [6.96, 3.51, 1.33], [0.2, 0.17, 3.18], [5.64, 1.77, 2.58], [9.68, 8.2, 3.26], [1.12, 9.95, 7.7], [4.47, 2.36, 5.0], [2.24, 3.42, 9.62], [0.56, 1.36, 10.43], [5.8, 10.89, 4.98], [8.21, 0.94, 4.91], [4.4, 8.26, 0.3], [9.16, 10.34, 1.33], [10.19, 9.96, 9.56], [4.23, 4.38, 1.6], [3.17, 1.36, 7.73], [1.91, 8.3, 9.52], [0.94, 8.0, 5.52], [2.66, 6.68, 1.69]], "Sn": [[6.49, 1.82, 5.62], [2.7, 2.0, 5.99], [2.67, 4.88, 8.39], [7.96, 4.75, 0.12], [4.37, 0.65, 3.65], [6.25, 1.79, 0.63], [8.08, 7.16, 2.51], [10.83, 9.35, 2.0], [9.71, 10.1, 7.5], [3.69, 10.08, 0.94], [1.24, 7.89, 7.53], [0.67, 4.37, 5.25], [4.25, 6.16, 5.84], [10.64, 4.24, 1.85], [1.48, 6.81, 0.0], [1.23, 10.46, 9.73], [9.78, 5.61, 8.05], [4.62, 6.26, 0.88], [8.12, 2.29, 8.46], [10.05, 1.54, 4.52], [7.84, 4.66, 5.39], [4.7, 0.7, 8.72], [1.9, 6.85, 3.61], [6.63, 8.7, 7.29]], "Zn": [[0.3, 3.23, 9.73], [7.69, 10.1, 4.46], [1.44, 1.44, 2.58], [1.24, 9.91, 4.78], [7.22, 9.74, 1.15]]}}, "density": {"method": "The volume that VASP's r²SCAN+rVV10 gave after the learned potential's quench.", "known_error": "It was 4% from the measured density (root mean square) in 45 oxide glasses and dense films.", "g_per_cm3": 6.6}, "thermal_conductivity": {"method": "Calculated by the harmonic theory of Allen and Feldman, in r²SCAN+rVV10 without spin, by our plane-wave PAW DFT code. That relaxed the cell's atoms again at its volume, to 0.003 eV/Å, and found its force constants by perturbation theory, at 500 eV and Γ. They were interpolated to 4×4×4 wavevectors, with the long-ranged forces of the Born charges. A mode's diffusivity sums its couplings to the others by the heat flux, and we gave that sum's delta function a Gaussian's standard deviation of 1 meV, which is four spacings of the lower half of the modes. The modes have Bose–Einstein statistics, and the structure is frozen at every temperature. Anharmonicity, the long free paths of sound waves, any electrons' heat and a film's interfaces are left out.", "known_error": "It usually reads low, and it failed its check on films. For about 55 bulk oxide glasses at room temperature, it gave a median 0.8 of the measured value, and 0.65 to 1.1 for eight in ten. About a quarter of those were measured as diffusivities, which we multiplied by our own heat capacities. For 19 oxide and nitride films the median was 0.8 too, but that range was 0.5 to 1.6, and it predicted the changes between one laboratory's films no better than assuming none. In–Zn and In–Ga–Zn oxides read 0.45 to 0.75, and no oxide of Hf or Zr could be checked. Other temperatures are nearly unchecked, and the cold values can be much lower still, as Si₃N₄'s was at 100 K.", "at_300_k_w_per_m_k": 0.841, "along_x_y_and_z_at_300_k_w_per_m_k": [0.843, 0.816, 0.865], "by_temperature_w_per_m_k": {"100 K": 0.463, "150 K": 0.612, "200 K": 0.717, "250 K": 0.79, "300 K": 0.841, "400 K": 0.904, "500 K": 0.938, "600 K": 0.959}}, "dielectric_response": {"method": "Perturbation theory in r²SCAN+rVV10 by our DFT code, on a shifted 2×2×2 mesh, with the ions' part from the harmonic modes at Γ. One soft mode can dominate that part in a cell.", "known_error": "These weren't themselves checked against measurements. In 356 oxide cells both constants were a median 2% above those of a method in VASP, whose static constant erred by about 25% against measured oxides. That one was 1.6 to 1.8 times too high for five of nine films with much La or Zr, and only 0.4 to 0.6 of the four highest measured constants, those of Nb₂O₅, SrTa₂O₆, LaLuO₃ and a bismuth borate.", "electronic_dielectric_constant": 4.39, "static_dielectric_constant": 16.4, "mean_born_charges_e": {"In": 3.34, "O": -2.1, "Sn": 4.11, "Zn": 2.18}}, "run_times": ["r²SCAN+rVV10 relaxation, perturbation theory with a field and Allen–Feldman sums in our DFT code (102 atoms): 926 s on 16 vCPUs (AMD EPYC)."]}